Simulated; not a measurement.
{"formula": "NiCrV4O12", "space_group": "P1", "property": "magnetic ordering temperature, exchange couplings and magnons", "method": {"name": "r²SCAN+U (U = 2.4 eV on Ni, 1 eV on Cr and 1 eV on V) fit to collinear orders' energies, with a classical Monte Carlo", "program": "The DFT code and UppASD 6.0.2", "known_error": "On oxides and fluorides with a U it was mostly too low, and came within a quarter of the measured ordering temperature for 7 of 9 in our first test but only 1 of 11 in a second, where it gave 0.1 to 2 times the measured one, and it was far too high for a ferromagnetic iodide."}, "notes": ["The couplings are from the energies of collinear orders, with the relaxed crystal held. 27 runs were made, in cells of up to 36 atoms. The k-meshes have 40 to 80 points.", "The Curie–Weiss temperature is much rougher than an ordering temperature, and can have the wrong sign where couplings compete.", "A coupling's neighbours are the number of such pairs that an atom of its first site has, on average.", "With a U the couplings and magnons may still be too strong. Classical spins order too low, which can hide that in the temperature.", "An element's sites are numbered as they come in the structure.", "The remaining notes are on the crystal's structure and ground state.", "In our tests on oxides, the gap in r²SCAN with a U missed measured ones by 0.5 eV on average, and was about as often too wide as too narrow.", "r²SCAN+U can choose the wrong magnetic order, or give one to a crystal that really has none.", "With a U, an order of the d orbitals can distort a crystal far more than it really does."], "caution": "Some of these results are doubtful; see the notes after them.", "values": {"curie_temperature_K": 42, "mean_field_temperature_K": 158, "curie_weiss_temperature_K": 60, "model_keeps_the_order": true, "magnon_bandwidth_meV": 120, "spin_wave_stiffness_meV_Å2": 90, "exchange_stiffness_pJ_per_m": 0.31, "mean_spins_with_what_they_induce_μB": {"Ni": 2.0, "Cr": 3.0, "V2": 1.0}, "chief_couplings": [{"pair": "Ni–Cr", "distance_Å": 3.16, "neighbours": 1, "spins": "opposed", "J_meV": -0.5}, {"pair": "Ni–Cr", "distance_Å": 5.58, "neighbours": 1, "spins": "opposed", "J_meV": 0.35}, {"pair": "Ni–Cr", "distance_Å": 5.66, "neighbours": 1, "spins": "opposed", "J_meV": 0.37}, {"pair": "Ni–V2", "distance_Å": 3.24, "neighbours": 1, "spins": "opposed", "J_meV": -4.4}, {"pair": "Ni–V2", "distance_Å": 4.82, "neighbours": 1, "spins": "opposed", "J_meV": 0.43}, {"pair": "Ni–V2", "distance_Å": 5.4, "neighbours": 1, "spins": "opposed", "J_meV": -0.9}, {"pair": "Ni–V2", "distance_Å": 6.08, "neighbours": 1, "spins": "opposed", "J_meV": -0.6}, {"pair": "Cr–V2", "distance_Å": 3.39, "neighbours": 1, "spins": "parallel", "J_meV": 27.4}, {"pair": "Cr–V2", "distance_Å": 3.48, "neighbours": 1, "spins": "parallel", "J_meV": 10.8}, {"pair": "Cr–V2", "distance_Å": 5.59, "neighbours": 1, "spins": "parallel", "J_meV": 0.7}, {"pair": "V2–V2", "distance_Å": 5.67, "neighbours": 2, "spins": "parallel", "J_meV": 1.4}]}, "structure": {"cell": {"a": 5.667, "b": 6.632, "c": 6.692, "alpha": 84.02, "beta": 75.55, "gamma": 74.14}, "sites": [["Ni", "1a", 0, 0, 0], ["Cr", "1a", 0.4976, 0.8359, 0.165], ["V", "1a", 0.4784, 0.3077, 0.2898], ["V", "1a", 0.4831, 0.7212, 0.6866], ["V", "1a", 0.9873, 0.525, 0.882], ["V", "1a", 0.988, 0.1203, 0.4724], ["O", "1a", 0.0108, 0.2945, 0.0114], ["O", "1a", 0.1169, 0.9468, 0.2807], ["O", "1a", 0.1765, 0.3004, 0.43], ["O", "1a", 0.2797, 0.5434, 0.737], ["O", "1a", 0.3833, 0.878, 0.9061], ["O", "1a", 0.4676, 0.5462, 0.1844], ["O", "1a", 0.5388, 0.8385, 0.4474], ["O", "1a", 0.5874, 0.1168, 0.1147], ["O", "1a", 0.6779, 0.2555, 0.4624], ["O", "1a", 0.7864, 0.5498, 0.7209], ["O", "1a", 0.8638, 0.734, 0.0478], ["O", "1a", 0.9924, 0.0021, 0.6994]], "relaxed_in": "r²SCAN+U (U = 2.4 eV on Ni, 1 eV on Cr and 1 eV on V)", "starting_structure": "a calculated one from the Alexandria database"}, "ground_state": {"method": "r²SCAN+U", "program": "dft", "energy_above_hull_meV_per_atom": 53, "magnetic_order": "ferrimagnetic"}, "notes_on_the_results": {"notes": ["They are fitted to E = −Σ J e·e over pairs of unit vectors, so a positive J favours parallel spins. There are 16 couplings, out to 6.1 Å, which take in those of longer bonds. Of the couplings, 5 are too small to tell from none, and taken as none. The fit misses the energies by 0.15 meV per spin, where those energies span 30 meV per spin.", "All of one atom's couplings add up to: Ni +5.32, Cr +38.7, V2 +47.3 meV. In such a sum each counts as positive where it favours this order. In the model, parallel spins lie 3.5 meV per spin above this order, with the structure held.", "In the model this order is stable against every small turn, so no spiral, canting or other order lies lower.", "Near its ordering temperature its more weakly coupled spins have lost most of their order, which loosens the ties among the rest. So that temperature is from a second Monte Carlo, on a larger sample that is shaped for the stiffness left there. It is only an estimate, and may be the temperature at which the order spreads across one of that sample's layers. In a ferrimagnet the Curie–Weiss temperature describes only the susceptibility far above the transition, and says little about the transition itself.", "The magnons are from linear spin-wave theory without anisotropy. Their stiffness is the geometric mean of three principal values that run from 34 to 330 meV Å².", "With the same couplings, quantum spins that all had one S would have mean-field and Curie–Weiss temperatures (S + 1)/S times as large as these classical ones. But the model's moments differ in size, and if the real spins do too, no such factor holds.", "The remaining notes are on the crystal's structure and ground state.", "The crystal's relaxation began in space group C2 with 18 atoms in the primitive cell, and didn't keep that symmetry.", "Against the structure on which the magnetic orders were first compared, the lowest one's relaxation strains the crystal by up to 1.2% and shifts atoms by up to 0.12 Å."]}, "run_times": {"this_property": ["r²SCAN+U single point, 27 runs (spin-polarised): from 21 s (18 atoms, 80 k-points) to 82 s (36 atoms, 40 k-points) on 16 vCPUs (AMD EPYC), summing to 24 min.", "UppASD, classical Heisenberg Monte Carlo temperature scan with the model's ground state and spin waves (3 spins and 11 couplings per cell, supercells of some thousands of spins): 27 s on 16 vCPUs (AMD EPYC).", "UppASD, classical Heisenberg Monte Carlo temperature scan on a larger sample (a supercell of some tens of thousands of spins): 88 s on 16 vCPUs (Intel Xeon).", "Together these used 6.9 vCPU-hours."]}}